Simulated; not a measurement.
{"formula": "Y3MgAgAu2In2", "space_group": "Amm2", "property": "orbital make-up of the electronic states", "method": {"name": "r²SCAN, with Löwdin's projections of the states", "program": "our DFT code", "known_error": "In our tests on 61 crystals, our DFT code and VASP agreed within 0.05 eV on a centre and 1 point on a share nine times in ten, but another choice of orbitals often changes a share by 10 to 60% of itself, and typically moves a centre by 0.1 eV, or by 0.3 for an early metal's d and 0.7 for a metal's p."}, "notes": ["Our DFT code projects the states on free atoms' orbitals, made orthogonal by Löwdin's method, and our own script averages over energy, so counts and shares are approximate.", "A shell's centre is the mean energy of the middle 80% of its filled states, over all its element's atoms, and its marks are the means around their 10% and 90% points. Its count includes its share of the bonds, so a formally empty shell has one too.", "Energies are from the Fermi level, and states are counted down to −12 eV, or −17 for Y 4d, In 5s and In 5p. A shell may have gaps between its marks, so its centre is a mean and needn't be a level. Weight in a distant band can pull a mark far out, and the centre too.", "Densities of states are of both spins, and are converged to about 5%, except beside narrow peaks and in dips. Those at the Fermi level are averaged over about 0.1 eV, so beside a steep edge they take in its tail.", "The rest of the states lies in shells that aren't named, such as most elements' outer s, or in no orbital, as between the atoms. Most metals' empty p shells aren't projected on, so their neighbours' counts and shares take in part of that weight.", "The d shell of Y is wide enough to take in part of the neighbours' states, so its weight in the filled states and at the Fermi level can be too high.", "These states are calculated without spin–orbit coupling, which would split Au 5d and In 5p."], "structure": {"cell": {"a": 3.929, "b": 13.546, "c": 7.717}, "sites": [["Y", "2a", 0, 0, 0], ["Y", "4d", 0, 0.2065, 0.3839], ["Mg", "2b", 0.5, 0, 0.336], ["Ag", "2a", 0, 0, 0.5836], ["Au", "4e", 0.5, 0.1622, 0.0944], ["In", "4e", 0.5, 0.1297, 0.7144]], "relaxed_in": "r²SCAN", "starting_structure": "a calculated one from the Open Quantum Materials Database"}, "values": {"filled_shells": {"Y 4d": {"electrons_per_atom": 2.1, "centre_eV": -2.21, "lower_mark_eV": -5.7, "upper_mark_eV": -0.2}, "Ag 4d": {"electrons_per_atom": 9.7, "centre_eV": -5.51, "lower_mark_eV": -6.0, "upper_mark_eV": -4.9}, "Au 5d": {"electrons_per_atom": 9.5, "centre_eV": -5.09, "lower_mark_eV": -5.5, "upper_mark_eV": -4.5}, "In 5s": {"electrons_per_atom": 1.3, "centre_eV": -5.86, "lower_mark_eV": -7.9, "upper_mark_eV": -2.2}, "In 5p": {"electrons_per_atom": 2.6, "centre_eV": -2.46, "lower_mark_eV": -5.9, "upper_mark_eV": -0.4}}, "states_at_the_fermi_level_per_eV_per_atom": 0.49, "mean_states_per_eV_per_atom_in_ranges_from_the_fermi_level": {"−1.5 to 0 eV": 0.55, "−0.3 to 0 eV": 0.61, "0 to 0.3 eV": 0.41, "0 to 1.5 eV": 0.51}, "shares_at_the_fermi_level_percent": {"Y 4d": 53, "In 5p": 19, "Au 5d": 3, "In 5s": 1, "Ag 4d": 1, "the rest": 23}, "states_at_the_fermi_level_per_eV_per_atom_of_its_element": {"Y 4d": 0.78, "Ag 4d": 0.037, "Au 5d": 0.062, "In 5s": 0.032, "In 5p": 0.42}}, "ground_state": {"method": "r²SCAN", "program": "our DFT code", "energy_above_hull_meV_per_atom": 0, "magnetic_order": "none"}, "notes_on_the_results": {"notes": ["Within 1.5 eV of the Fermi level the density of states, per eV and atom and averaged over about 0.1 eV, is highest (0.79) at the upper end of that range. Within 1.5 eV of the Fermi level it is lowest (0.30) at +0.50 eV."]}, "run_times": {"this_property": ["Our DFT code, r²SCAN single point with density of states (9 atoms, 324 k-points, 1,700-point k-mesh for the density of states): 56 s on 16 vCPUs (AMD EPYC)."]}}